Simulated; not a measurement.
{"formula": "Ag2AuGeS4", "space_group": "I-42m", "property": "relaxed structure and formation energy", "method": {"name": "r²SCAN", "program": "dft", "known_error": "On compounds other than oxides and halides in our tests, it missed measured formation enthalpies by 0.06 eV per atom and volumes by 1.6% on average. Its competing phases and elements may have used any of our builds. Put on one zero, their energies agreed within 0.13 meV per atom in nine of ten, but about one magnetic run in fifty ended in another state."}, "notes": ["A learned potential took the relaxation's first steps, and DFT finished it. No distortion of lower symmetry was looked for, except any that an order of spins or orbitals brings, so the crystal may be unstable against one.", "The values with spin–orbit coupling rest on a further run, with no atom moved. All the others leave it out.", "The hull is built from a list of measured and predicted phases of these elements, in the same method. Most of those were relaxed by a learned potential and then loosely by DFT, which in a few left the potential's cell as it was.", "In our tests the cohesive energies of 22 transition metals missed by 0.4 eV per atom on average, and a compound carries its elements' errors in proportion.", "The states at the Fermi level are averaged over about 0.1 eV.", "The formation energy is relative to fcc Ag, fcc Au, diamond Ge and orthorhombic S₈.", "Our list of phases has no other structure of this formula, so none was compared."], "values": {"formation_energy_eV_per_atom": -0.164, "energy_above_hull_meV_per_atom": 94, "cohesive_energy_eV_per_atom": 3.27, "band_gap_eV": 0.0, "states_at_fermi_level_per_eV_per_atom": 0.8, "unenhanced_sommerfeld_coefficient_mJ_per_K2_per_mol_of_atoms": 1.88, "density_g_per_cm3": 5.74, "volume_Å3_per_atom": 22.18, "magnetic_order": "none", "formation_energy_with_spin_orbit_eV_per_atom": -0.164, "band_gap_with_spin_orbit_eV": 0.0, "states_at_fermi_level_with_spin_orbit_per_eV_per_atom": 0.82, "dimensions_of_bonding": 3, "is_polar": false, "nearest_neighbours_Å": {"Ge–S": 2.24, "Au–S": 2.49, "Ag–S": 2.51}, "neighbours": {"Ag": "4 S at 2.51 Å [AgS₄ tetrahedron, angles 105 to 112°]", "Au": "4 S at 2.49 Å [AuS₄ tetrahedron, angles 105 to 119°]", "Ge": "4 S at 2.24 Å [GeS₄ tetrahedron]", "S": "1 Ge at 2.24 Å, 1 Au at 2.49 Å and 2 Ag at 2.51 Å"}, "shortest_distances_of_other_pairs_Å": {"Ag–Au": 3.97, "Ag–Ge": 3.97, "Ag–Ag": 3.98, "Au–Ge": 3.98}, "lowest_mixture_of_other_formulas": [{"formula": "Ag2GeS3", "space_group": "Cc", "share_of_atoms": 0.75, "formation_energy_eV_per_atom": -0.301, "structure_is_from": "our own calculations"}, {"formula": "AuS", "space_group": "C2/m", "share_of_atoms": 0.25, "formation_energy_eV_per_atom": -0.127, "structure_is_by_analogy": true}], "energy_above_that_mixture_meV_per_atom": 94}, "structure": {"cell": {"a": 5.627, "c": 11.208}, "sites": [["Ag", "4d", 0, 0.5, 0.25], ["Au", "2a", 0, 0, 0], ["Ge", "2b", 0, 0, 0.5], ["S", "8i", 0.2311, 0.2311, 0.3864]], "relaxed_in": "r²SCAN", "before_relaxation": {"source": "a calculated one from the Alexandria database", "space_group": "I-42m", "cell": {"a": 5.669, "c": 11.36}, "sites": [["Ag", "4d", 0, 0.5, 0.25], ["Au", "2a", 0, 0, 0], ["Ge", "2b", 0, 0, 0.5], ["S", "8i", 0.2318, 0.2318, 0.3859]]}}, "notes_on_the_results": {"notes": ["Through its 4 S, Ag shares corners with 4 Ag (Ag–S–Ag 105°), 4 Au and 4 Ge. Through its 4 S, Au shares corners with 8 Ag and 4 Ge. Through its 4 S, Ge shares corners with 8 Ag and 4 Au.", "No lower state came from starting with parallel or opposed spins."]}, "run_times": {"relaxation_and_ground_state": ["The learned potential PET-MAD, first guess at the structure, which DFT may not use (8 atoms): 16 s on 4 vCPUs (Intel Xeon).", "r²SCAN single point, 8 runs: from 12 s (8 atoms, 200 k-points, light settings) to 1.8 min (16 atoms, 100 k-points, spin-polarised, light settings) on 4 vCPUs (Intel Xeon), summing to 4.0 min.", "r²SCAN single point (16 atoms, 128 k-points, spin-polarised, light settings): 19 s on 16 vCPUs (Intel Xeon).", "r²SCAN relaxation (8 atoms, 200 k-points, 5 steps): 43 s on 4 vCPUs (Intel Xeon).", "r²SCAN single point with band energies (8 atoms, 245 k-points, bands at 114 k-points): 47 s on 4 vCPUs (Intel Xeon).", "r²SCAN single point with density of states (8 atoms, 5×5×5 k-mesh, 10×10×10 k-mesh for the density of states): 28 s on 4 vCPUs (Intel Xeon).", "r²SCAN+SOC single point with density of states (8 atoms, 5×5×5 k-mesh, 10×10×10 k-mesh for the density of states): 40 s on 16 vCPUs (Intel Xeon).", "Together these used 41 vCPU-minutes."]}}